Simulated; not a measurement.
{"formula": "AuSn2Bi", "space_group": "Cmcm", "property": "Mössbauer parameters", "of": {"nucleus": "197Au"}, "method": {"name": "r²SCAN+rVV10", "program": "dft", "known_error": "Those of linear gold(I) were 11 to 38% too small, and those of square-planar gold(III) up to 1.9 mm/s off, most of all where the measured one is near zero."}, "notes": ["Spin–orbit coupling is left out, which can move the gradients at and beside Au, Sn and Bi. In our tests it moved some heavy elements' by next to nothing, and Bi's in Bi₂Se₃ by over half.", "The line was fitted to shifts from −1.47 to +2.45 mm/s, so one outside that range may be further off."], "structure": {"cell": {"a": 3.344, "b": 28.496, "c": 4.622}, "sites": [["Au", "4c", 0, 0.1898, 0.25], ["Sn", "4c", 0, 0.2882, 0.25], ["Sn", "4c", 0, 0.6116, 0.25], ["Bi", "4c", 0, 0.4538, 0.25]], "relaxed_in": "r²SCAN+rVV10", "starting_structure": "a calculated one from the Alexandria database"}, "values": {"sites": {"Au": {"isomer_shift_mm_per_s": null, "quadrupole_splitting_mm_per_s": -1.74, "Vzz_1e21_V_per_m2": -14.9, "asymmetry": 0.8, "Vzz_axis": "along b (towards a neighbouring Sn)"}}}, "ground_state": {"method": "r²SCAN+rVV10", "program": "dft", "energy_above_hull_meV_per_atom": 74, "magnetic_order": "none"}, "notes_on_the_results": {"notes": ["The parameters are for atoms at rest. Velocities are for the γ ray of 77.3 keV. The splitting has the sign of eQVzz, for the ground level's tabulated quadrupole moment Q of +547 mb (Stone, IAEA, INDC(NDS)-0833, 2021).", "At Au the isomer shift comes out as +3.43 mm/s.", "By Löwdin's projections in the DFT code, Au's d orbitals hold 9.60 electrons, and dxy + dx²−y² − (dxz + dyz)/2 − dz² is +0.04, with z along the axis of Vzz. These counts move charge from anions to cations, so they compare only between sites with like neighbours, and to about 0.03 electron. A positive imbalance makes Vzz more positive, but uneven p orbitals, which aren't counted, often outweigh it.", "The isomer shift is against a source in Pt, from the density at the nucleus by a straight line that is fitted to the measured shifts of 12 sites. It misses those by nearly a fifth of their range, so the shift isn't given as a value."]}, "run_times": {"this_property": ["r²SCAN+rVV10 single point with electric field gradients (8 atoms, 2,250 k-points): 4.1 min on 4 vCPUs (Intel Xeon).", "r²SCAN+rVV10 single point with electric field gradients on a coarser k-mesh as a check (8 atoms, 960 k-points): 2.8 min on 4 vCPUs (Intel Xeon).", "r²SCAN+rVV10 single point (8 atoms, 495 k-points): 15 s on 16 vCPUs (AMD EPYC).", "Together these used 31 vCPU-minutes."]}}